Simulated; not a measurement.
{"formula": "Sr2YTaO6", "space_group": "P2_1/c", "property": "the electronic and static permittivities, Born charges and optical vibrations at Γ", "method": {"name": "the dielectric response, starting from the crystal as relaxed in r²SCAN+D3", "program": "our DFT code", "run_in": "r²SCAN+D3", "as_run": ["Our DFT code calculated the response to a field and the vibrations at Γ by perturbation theory in r²SCAN+D3, for the relaxed crystal."], "by_quantity": ["birefringence: r²SCAN+D3, of the electrons alone, at long wavelengths; in size", "refractive index: r²SCAN+D3, of the electrons alone, at long wavelengths"], "in_general": "Perturbation theory gives the electronic permittivity and, except in most magnets, the Born charges. Where it can't take the ground state's functional, another stands in. Harmonic vibrations give the ions' part. Against measurements, r²SCAN's electronic permittivity was typically 5% off (HSE06's 2%), at worst 31% high or 66% low, and the top frequency 3%. Across 120 crystals, r²SCAN's static permittivity was typically 4% off below 20, and 21% above. Our DFT code gives the electrons' response and force constants. A repeat uses VASP. Our own scripts take slopes where runs give only forces or Berry phases, impose symmetry and sum rules, find the modes, and apply Gonze and Lee's formulas."}, "notes": ["Our DFT code calculated the response to a field and the vibrations at Γ by perturbation theory in r²SCAN+D3, for the relaxed crystal."], "structure": {"cell": {"a": 5.79, "b": 5.867, "c": 10.042, "beta": 125.03}, "sites": [["Sr", "4e", 0.2579, 0.0366, 0.7496], ["Y", "2a", 0, 0, 0], ["Ta", "2d", 0.5, 0, 0.5], ["O", "4e", 0.1841, 0.024, 0.2654], ["O", "4e", 0.2668, 0.6965, 0.0412], ["O", "4e", 0.3512, 0.225, 0.0449]], "relaxed_in": "r²SCAN+D3", "starting_structure": "a measured one from the Crystallography Open Database"}, "values": {"electronic_permittivity": 4.04, "static_permittivity": 25.3, "refractive_index": 2.01, "birefringence": 0.01, "lowest_optical_vibration_at_Γ_in_cm⁻¹": 87, "highest_vibration_at_Γ_without_the_longitudinal_shift_in_cm⁻¹": 807, "highest_vibration_at_Γ_with_the_longitudinal_shift_in_cm⁻¹": 807}, "notes_on_the_results": {"notes": ["Electronic permittivity ε∞, with the ions held: 4.04 along b, and from 4.02 to 4.06 in the plane of a and c, with a mean of 4.04. Well below the gap and above the vibrations, the mean gives a refractive index of 2.010, and the birefringence is 0.010.", "Born charges in e, as means over directions: Sr +2.47, Y +4.44, Ta +6.59, O1 −2.67 (principal values −4.31, −1.96 and −1.73), O2 −2.66 (principal values −4.30, −1.90 and −1.78), O3 −2.66 (principal values −4.33, −1.87 and −1.78).", "Static permittivity, with the ions free and the cell held: 25.1 along b, and from 23.5 to 27.4 in the plane of a and c, with a mean of 25.3. Of the 21.3 that the ions add to the mean, 2.59 comes from the vibration at 208 cm⁻¹ (kinetic energy 48% Y and 39% O), 2.53 from that at 205 cm⁻¹ (42% Y, 42% O and 10% Ta) and 1.78 from that at 129 cm⁻¹ (52% Sr, 22% Ta, 15% O and 11% Y). The lowest vibration that adds 0.1 or more is at 95 cm⁻¹ (58% Sr and 35% Ta), and adds 0.31. The polar vibrations' mean frequency, weighted by what each adds and taken over inverse squares, is 174 cm⁻¹.", "Optical vibrations at Γ, without the longitudinal shift, run from 87 to 807 cm⁻¹, and number 57. The lowest one's kinetic energy is 43% Ta, 35% Sr and 16% O, and the highest one's 100% O. With the field that a long polar wave brings, the polar vibrations reach 708 cm⁻¹ at most, so the highest frequency is still the 807 of one that isn't polar."]}, "run_times": {"this_calculation": ["Our DFT code, r²SCAN+D3 DFPT Γ-point phonons, permittivity and Born charges with their ground state (20 atoms, 36 k-points, further k-points of its own for the field's response): 65 s on 16 vCPUs (AMD EPYC)."]}}